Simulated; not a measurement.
{"formula": "GaV2S4", "space_group": "Imm2", "property": "electric field gradients and quadrupole couplings", "method": {"name": "r²SCAN", "program": "dft", "known_error": "In our tests on 74 crystals, none a known magnet or with a U, 83 quadrupole couplings lay typically 10% from the measured ones, but small ones can be far off, and in four salts with nearly degenerate d orbitals Fe's Mössbauer splittings were mostly 1.6 to 3 times too large."}, "notes": ["The gradients are for atoms at rest. Vzz is the tensor's principal value of largest size. A coupling is the size of eQVzz/h, for the isotope's tabulated quadrupole moment Q (Stone, IAEA, INDC(NDS)-0833, 2021). A site's number counts its element's sites in the structure's order.", "The remaining notes are on the crystal's structure and ground state.", "r²SCAN can give a metal moments that are too large, or that the real one lacks, and can choose the wrong order."], "caution": "Some of these results are doubtful; see the notes after them.", "values": {"sites": {"Ga": {"Vzz_1e21_V_per_m2": -1.7, "asymmetry": 0.71, "Vzz_axis": "at 31° to its shortest bond (to S)", "isotope": "69Ga", "quadrupole_coupling_size_MHz": 7.03, "highest_NQR_line_MHz": 3.8}, "V": {"Vzz_1e21_V_per_m2": -4.5, "asymmetry": 0.86, "isotope": "51V", "quadrupole_coupling_size_MHz": 5.66, "highest_NQR_line_MHz": 1.12}, "S1": {"Vzz_1e21_V_per_m2": -2.82, "asymmetry": 0.4, "isotope": "33S", "quadrupole_coupling_size_MHz": 4.74, "highest_NQR_line_MHz": 2.43}, "S2": {"Vzz_1e21_V_per_m2": -2.58, "asymmetry": 0.02, "isotope": "33S", "quadrupole_coupling_size_MHz": 4.32, "highest_NQR_line_MHz": 2.16}}}, "structure": {"cell": {"a": 3.221, "b": 14.746, "c": 5.581}, "sites": [["Ga", "2a", 0, 0, 0], ["V", "4d", 0, 0.2506, 0.0258], ["S", "4d", 0, 0.1507, 0.6936], ["S", "4d", 0, 0.3488, 0.6925]], "relaxed_in": "r²SCAN", "starting_structure": "a guess, made by putting other elements into a structure that a learned potential had relaxed, and scaling its cell"}, "ground_state": {"method": "r²SCAN", "program": "dft", "energy_above_hull_meV_per_atom": 239, "magnetic_order": "antiferromagnetic"}, "notes_on_the_results": {"notes": ["By Löwdin's projections, Ga's p orbital along the axis of Vzz holds 0.42 electrons, and the two across it 0.36 each on average. These counts move charge from anions to cations, so they compare only between sites with like neighbours, and to about 0.03 electron. In our tests an imbalance of under 0.2 electron followed the gradient poorly.", "At V, S1 and S2, a coarser mesh of k-points may change the gradient by up to a quarter, or by 0.04 × 10²¹ V/m² where it is small.", "The gradients are those of the magnetic state, whose order, uneven filling of the orbitals or slight distortion can give a site a gradient or an asymmetry that the structure's symmetry forbids. Where it makes a site's atoms differ, the largest is given. Vzz runs from −4.50 to −3.97 at V, from −2.82 to −2.69 at S1 and from −2.58 to −1.46 at S2. An NQR line leaves out the hyperfine field of that order, which would split it.", "Where the asymmetry is near 1, Vzz's sign and axis say little.", "The remaining notes are on the crystal's structure and ground state.", "In its magnetic order, a distortion shifts atoms by up to 0.03 Å, which is averaged out in the structure that is given.", "The ground state's bands, in r²SCAN, touch or overlap only slightly, and that functional can close a real gap."]}, "run_times": {"this_property": ["r²SCAN single point with electric field gradients, 2 runs (14 atoms, spin-polarised): 79 s (400 k-points) and 2.0 min (720 k-points) on 16 vCPUs (Intel Xeon).", "r²SCAN single point (14 atoms, 450 k-points, spin-polarised): 89 s on 16 vCPUs (Intel Xeon).", "Together these used 77 vCPU-minutes."]}}